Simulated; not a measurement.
{"formula": "BiInSnO6", "space_group": "P4_2nm", "property": "refractive index and optical absorption", "method": {"name": "r²SCAN by independent particles, moved to HSE06's gap, without excitons, local fields, phonons or spin–orbit coupling", "program": "dft", "known_error": "In our tests on 54 crystals with direct gaps over 1.2 eV, it missed the refractive index measured below the gap by 3% on average, while Abbe numbers were about a quarter too high, and absorption near the edge was often only half the measured."}, "notes": ["The onsets share the error of HSE06's gap. In our tests on 31 oxides and halides of Zn, Cd, Ga, In, Ge, Sn or Sb, HSE06's gap was nearly always narrower than the measured one, by 0.55 eV on average.", "The remaining notes are on the crystal's structure and ground state.", "The gap of an oxide of Zn, Cd, In or tetravalent Sn in r²SCAN is often half the real one."], "caution": "Some of these results are doubtful; see the notes after them.", "structure": {"cell": {"a": 4.859, "c": 9.838}, "sites": [["Bi", "2a", 0, 0, 0], ["In", "2a", 0, 0, 0.3329], ["Sn", "2a", 0, 0, 0.666], ["O", "4c", 0.1889, 0.1889, 0.8306], ["O", "4c", 0.1939, 0.1939, 0.5055], ["O", "4c", 0.1991, 0.1991, 0.1628]], "relaxed_in": "r²SCAN", "starting_structure": "a calculated one from the Alexandria database"}, "values": {"refractive_index_at_long_wavelengths": 2.17, "electronic_permittivity": 4.69, "refractive_index_at_589_nm": 2.41, "refractive_index_at_589_nm_by_polarisation": {"across c": 2.45, "along c": 2.33}, "birefringence_at_long_wavelengths": 0.06, "birefringence_at_589_nm": 0.125, "abbe_number": null, "onset_of_direct_absorption_at_1_per_μm_eV": 2.03, "onset_above_band_gap_eV": 0.71, "onset_of_direct_absorption_at_10_per_μm_eV": 3.17, "direct_absorption_at_589_nm_per_μm": 2.4, "efficiency_of_an_ideal_solar_cell_0.5_μm_thick_by_direct_absorption_percent": 13.5}, "ground_state": {"method": "r²SCAN", "program": "dft", "energy_above_hull_meV_per_atom": 26, "magnetic_order": "none"}, "notes_on_the_results": {"notes": ["Every transition is moved up by 1.01 eV, which makes the least direct gap 1.32 eV, as in HSE06. That is also its band gap.", "The transition across r²SCAN's least direct gap, at Γ, is forbidden or nearly so: its Kane energy 2|p|²/m is under 0.01 eV. The first transition at that point whose mean Kane energy is 1 eV or more lies 0.70 eV higher.", "Direct absorption that is under 1 per μm, but can still matter in a thick piece, begins at the least direct gap of 1.32 eV.", "Some polarisation reaches 1 per μm at 2.02 eV, and at 2.54 eV all of them do, a spread of 0.53 eV. By axis, it is first reached at 2.02 eV across c and 2.54 eV along c.", "Up to 8 eV, the mean ε₂, smoothed by 0.1 eV, has peaks of 3.2 at 4.4 eV, 2.3 at 5.6 eV and 4.0 at 7.4 eV.", "Light of 589 nm lies above the direct gap, so the index there is the real part of a complex one, which we haven't tested and which can change fast with the wavelength. The mean index rises by 0.0355 from 656 to 486 nm, for an Abbe number of 39.7, which doesn't count, since the crystal absorbs at or near those wavelengths.", "Sunlight (AM1.5G) offers 35.4 mA/cm² above the band gap of 1.32 eV, of which a film 500 nm thick on a mirror, with no reflection at its front, absorbs 14.7. With only the radiative loss of a perfect absorber with that gap, a film's efficiency would be 13.5%. That is as uncertain as the absorption near the edge.", "The shift exceeds the gap that it corrects, so the strength of the absorption near the edge is uncertain. If p, d or f levels of Bi form a band edge, spin–orbit coupling mixes them, which can brighten a weak or forbidden transition, though not one that parity forbids, and can shrink the spread between polarisations."]}, "run_times": {"this_property": ["HSE06 single point (18 atoms, 64 k-points): 38 s on 16 vCPUs (AMD EPYC).", "r²SCAN single point with independent-particle optics, 2 runs (18 atoms, 150 k-points): 45 s (1 k-point for the optics, 21 empty bands) and 14 min (52 empty bands, k·p interpolation between the k-points) on 4 vCPUs (AMD EPYC).", "Together these used 67 vCPU-minutes."]}}